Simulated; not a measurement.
{"material": "amorphous Al₀.₅Dy₀.₅O₁.₀₉N₀.₂₇ on 4H-SiC", "family": "amorphous insulators on GaN and silicon carbide", "design": {"channel": "4H-SiC", "host": "Al", "guest": "Dy", "share": 0.5, "nitrogen": 0.2}, "what": "one periodic stack of amorphous Al₀.₅Dy₀.₅O₁.₀₉N₀.₂₇ and 4H-SiC(0001), with two interfaces", "formula": "Al22Dy22C120H24N14O57Si120", "method": "Quenched from the melt with the learned potential PET-MAD, and partly relaxed in r²SCAN (our DFT code) with the channel's inner planes held. The barriers use this stack's line-up, HSE06 edges for the channel, and dielectric-dependent PBE0 edges for the vibrating glass. The channel is two mirrored halves, whose backs are capped with hydrogen and face each other across a gap.", "check_against_measurements": {"summary": "Barriers for holes were compared with 18 photoemission values from three groups, mostly of simple oxides on GaN. A change of insulator within one group's values was 0.63 eV off, against 1.03 eV for predicting no change, but among the metal oxides alone it was hardly better than predicting no change. Barriers for electrons failed the same check (1.6 eV off, no better than no change), and oxynitrides, the interface's own dipole and the other properties are unchecked.", "properties": {"barrier for holes": {"bar": "missed, with an error in a change of 0.63 eV, where 0.5 was allowed and predicting no change gives 1.03", "least_change_taken_as_resolved": "0.65 eV"}}, "failed": {"barrier for electrons": "an error in a change of 1.63 eV, against a bar of 0.50 and 1.60 for predicting no change"}}, "known_limit": "Against 12 measured cases on GaN and SiC, ten of this method's conduction edges were within about 0.8 eV, as often high as low. MgO's was about 3 eV too low, and that of an oxide of Al and Ti 1.5 eV too high. So a change in the barrier for electrons between insulators was no better than predicting none. Where our DFT code holds a lanthanide's 4f shell in the core, it uses pslibrary's PAW files with an added f projector. That projector was set by agreement with VASP, so a repeat in VASP isn't wholly independent.", "caveats": ["The learned potential treated Dy as Y. DFT has Dy with its 4f shell in the core, so the edges leave out any 4f levels.", "By our own rule, a cell is partly crystallised if its cations' strongest Bragg peak is over half a perfect crystal's. Glassy ones have 0.15 to 0.4 of it, and some lie between.", "The hybrid's gaps of these glasses can miss those of real films by about 2 eV either way. Silica's is 9.9 eV against a measured 8.9 (Afanas'ev and Stesmans, 2000), and MgO's barriers on GaN are 2.3 eV for holes and 0.1 for electrons, against a measured 1.2 and 2.8 (Supardan and colleagues, 2019)."], "against_photoemission": "This very pair wasn't compared. In the check's Al₂O₃ on 4H-SiC, the insulator's conduction edge over the channel's valence edge is 0.82 eV below one group's measured value, and the barrier for holes is 0.71 eV above one group's measured value. In the check's Al₂Hf₂O₇ on 4H-SiC, the insulator's conduction edge over the channel's valence edge is 0.24 eV below one group's measured value, and the barrier for holes is 1.01 eV above one group's measured value. Nitrogen moves the valence edge, and this design may miss by another amount.", "quench_ps": 13.8, "partly_crystallised": false, "strongest_bragg_peak_of_the_cations": 0.223, "barriers_ev": {"electrons": 0.159, "holes": 1.568}, "r2scan_gap_at_one_k_point_ev": 2.075, "largest_force_left_ev_angstrom": 0.047, "structure_from_learned_potential": {"lattice_angstrom": [[9.228, 5.328, 0.0], [-9.228, 5.328, 0.0], [0.0, 0.0, 45.334]], "sites_fractional": [["Si", 0.0002, 0.5062, 0.606], ["Si", 0.1684, 0.8358, 0.6042], ["Si", 0.0112, 0.0031, 0.605], ["Si", 0.1662, 0.336, 0.6055], ["Si", 0.3326, 0.6681, 0.6045], ["Si", 0.3434, 0.1669, 0.6047], ["Si", 0.4949, 0.4971, 0.6053], ["Si", 0.6619, 0.8234, 0.6059], ["Si", 0.4991, 0.995, 0.6048], ["Si", 0.6706, 0.3413, 0.6047], ["Si", 0.8316, 0.6659, 0.6048], ["Si", 0.8314, 0.1654, 0.6058], ["C", 0.1669, 0.6681, 0.5904], ["C", 0.3363, 0.9994, 0.5903], ["C", 0.174, 0.1708, 0.5915], ["C", 0.3311, 0.5002, 0.5909], ["C", 0.5028, 0.8327, 0.5906], ["C", 0.5023, 0.3354, 0.5906], ["C", 0.6634, 0.6629, 0.5908], ["C", 0.8343, 0.9969, 0.5935], ["C", 0.6657, 0.1673, 0.5923], ["C", 0.8351, 0.5026, 0.5901], ["C", 0.0001, 0.8338, 0.5908], ["C", 0.9977, 0.3335, 0.592], ["Si", 0.1664, 0.6666, 0.5491], ["Si", 0.3339, 0.9998, 0.5489], ["Si", 0.1683, 0.1676, 0.5494], ["Si", 0.3327, 0.4998, 0.5492], ["Si", 0.5006, 0.8331, 0.549], ["Si", 0.5004, 0.334, 0.5491], ["Si", 0.6658, 0.6659, 0.5492], ["Si", 0.8333, 0.9991, 0.5499], ["Si", 0.6666, 0.167, 0.5496], ["Si", 0.8338, 0.5005, 0.549], ["Si", 0.9998, 0.8332, 0.5491], ["Si", 0.9994, 0.3336, 0.5497], ["C", 0.1667, 0.5, 0.5352], ["C", 0.3333, 0.8333, 0.5352], ["C", 0.1667, 1.0, 0.5352], ["C", 0.3333, 0.3333, 0.5352], ["C", 0.5, 0.6667, 0.5352], ["C", 0.5, 0.1667, 0.5352], ["C", 0.6667, 0.5, 0.5352], ["C", 0.8333, 0.8333, 0.5352], ["C", 0.6667, 1.0, 0.5352], ["C", 0.8333, 0.3333, 0.5352], ["C", 0.0, 0.6667, 0.5352], ["C", 0.0, 0.1667, 0.5352], ["Si", 0.1667, 0.5, 0.4934], ["Si", 0.3333, 0.8333, 0.4934], ["Si", 0.1667, 1.0, 0.4934], ["Si", 0.3333, 0.3333, 0.4934], ["Si", 0.5, 0.6667, 0.4934], ["Si", 0.5, 0.1667, 0.4934], ["Si", 0.6667, 0.5, 0.4934], ["Si", 0.8333, 0.8333, 0.4934], ["Si", 0.6667, 1.0, 0.4934], ["Si", 0.8333, 0.3333, 0.4934], ["Si", 0.0, 0.6667, 0.4934], ["Si", 0.0, 0.1667, 0.4934], ["C", 0.1667, 0.6667, 0.4795], ["C", 0.3333, 0.0, 0.4795], ["C", 0.1667, 0.1667, 0.4795], ["C", 0.3333, 0.5, 0.4795], ["C", 0.5, 0.8333, 0.4795], ["C", 0.5, 0.3333, 0.4795], ["C", 0.6667, 0.6667, 0.4795], ["C", 0.8333, 0.0, 0.4795], ["C", 0.6667, 0.1667, 0.4795], ["C", 0.8333, 0.5, 0.4795], ["C", 0.0, 0.8333, 0.4795], ["C", 0.0, 0.3333, 0.4795], ["Si", 0.1667, 0.6667, 0.4379], ["Si", 0.3333, 0.0, 0.4379], ["Si", 0.1667, 0.1667, 0.4379], ["Si", 0.3333, 0.5, 0.4379], ["Si", 0.5, 0.8333, 0.4379], ["Si", 0.5, 0.3333, 0.4379], ["Si", 0.6667, 0.6667, 0.4379], ["Si", 0.8333, 0.0, 0.4379], ["Si", 0.6667, 0.1667, 0.4379], ["Si", 0.8333, 0.5, 0.4379], ["Si", 0.0, 0.8333, 0.4379], ["Si", 0.0, 0.3333, 0.4379], ["C", 1.0, 0.5, 0.4241], ["C", 0.1667, 0.8333, 0.4241], ["C", 0.0, 0.0, 0.4241], ["C", 0.1667, 0.3333, 0.4241], ["C", 0.3333, 0.6667, 0.4241], ["C", 0.3333, 0.1667, 0.4241], ["C", 0.5, 0.5, 0.4241], ["C", 0.6667, 0.8333, 0.4241], ["C", 0.5, 1.0, 0.4241], ["C", 0.6667, 0.3333, 0.4241], ["C", 0.8333, 0.6667, 0.4241], ["C", 0.8333, 0.1667, 0.4241], ["Si", 1.0, 0.5, 0.3823], ["Si", 0.1667, 0.8333, 0.3823], ["Si", 0.0, 0.0, 0.3823], ["Si", 0.1667, 0.3333, 0.3823], ["Si", 0.3333, 0.6667, 0.3823], ["Si", 0.3333, 0.1667, 0.3823], ["Si", 0.5, 0.5, 0.3823], ["Si", 0.6667, 0.8333, 0.3823], ["Si", 0.5, 1.0, 0.3823], ["Si", 0.6667, 0.3333, 0.3823], ["Si", 0.8333, 0.6667, 0.3823], ["Si", 0.8333, 0.1667, 0.3823], ["C", 0.1667, 0.6667, 0.3684], ["C", 0.3333, 0.0, 0.3684], ["C", 0.1667, 0.1667, 0.3684], ["C", 0.3333, 0.5, 0.3684], ["C", 0.5, 0.8333, 0.3684], ["C", 0.5, 0.3333, 0.3684], ["C", 0.6667, 0.6667, 0.3684], ["C", 0.8333, 0.0, 0.3684], ["C", 0.6667, 0.1667, 0.3684], ["C", 0.8333, 0.5, 0.3684], ["C", 0.0, 0.8333, 0.3684], ["C", 0.0, 0.3333, 0.3684], ["H", 0.1667, 0.6667, 0.3448], ["H", 0.3333, 0.0, 0.3448], ["H", 0.1667, 0.1667, 0.3448], ["H", 0.3333, 0.5, 0.3448], ["H", 0.5, 0.8333, 0.3448], ["H", 0.5, 0.3333, 0.3448], ["H", 0.6667, 0.6667, 0.3448], ["H", 0.8333, 0.0, 0.3448], ["H", 0.6667, 0.1667, 0.3448], ["H", 0.8333, 0.5, 0.3448], ["H", 0.0, 0.8333, 0.3448], ["H", 0.0, 0.3333, 0.3448], ["Si", 0.0009, 0.5047, 0.0013], ["Si", 0.1692, 0.8358, 0.0006], ["Si", 0.0058, 0.0073, 0.9986], ["Si", 0.1643, 0.3387, 0.0007], ["Si", 0.3331, 0.6722, 0.9988], ["Si", 0.3406, 0.1682, 0.0023], ["Si", 0.502, 0.5055, 0.9977], ["Si", 0.6686, 0.8434, 0.9981], ["Si", 0.502, 0.0039, 0.0019], ["Si", 0.6684, 0.3415, 0.0001], ["Si", 0.8375, 0.674, 0.9987], ["Si", 0.8373, 0.1749, 0.0013], ["C", 0.1694, 0.671, 0.0146], ["C", 0.3346, 0.0001, 0.0152], ["C", 0.1718, 0.1727, 0.0131], ["C", 0.3351, 0.5053, 0.0121], ["C", 0.5012, 0.8362, 0.0136], ["C", 0.5023, 0.3405, 0.0141], ["C", 0.6688, 0.6737, 0.0113], ["C", 0.8368, 0.0054, 0.013], ["C", 0.6685, 0.1728, 0.014], ["C", 0.8333, 0.5066, 0.014], ["C", 0.003, 0.8389, 0.013], ["C", 0.0009, 0.3378, 0.0154], ["Si", 0.1675, 0.6675, 0.0558], ["Si", 0.3333, 0.9993, 0.0564], ["Si", 0.1672, 0.1676, 0.0554], ["Si", 0.3338, 0.5011, 0.0549], ["Si", 0.5001, 0.8333, 0.0555], ["Si", 0.5006, 0.3354, 0.0557], ["Si", 0.6671, 0.6679, 0.0545], ["Si", 0.8338, 0.0004, 0.0551], ["Si", 0.6672, 0.1681, 0.0558], ["Si", 0.833, 0.5013, 0.0555], ["Si", 0.0001, 0.834, 0.0552], ["Si", 0.0001, 0.3339, 0.0563], ["C", 0.1667, 0.5, 0.0693], ["C", 0.3333, 0.8333, 0.0693], ["C", 0.1667, 1.0, 0.0693], ["C", 0.3333, 0.3333, 0.0693], ["C", 0.5, 0.6667, 0.0693], ["C", 0.5, 0.1667, 0.0693], ["C", 0.6667, 0.5, 0.0693], ["C", 0.8333, 0.8333, 0.0693], ["C", 0.6667, 1.0, 0.0693], ["C", 0.8333, 0.3333, 0.0693], ["C", 0.0, 0.6667, 0.0693], ["C", 0.0, 0.1667, 0.0693], ["Si", 0.1667, 0.5, 0.1111], ["Si", 0.3333, 0.8333, 0.1111], ["Si", 0.1667, 1.0, 0.1111], ["Si", 0.3333, 0.3333, 0.1111], ["Si", 0.5, 0.6667, 0.1111], ["Si", 0.5, 0.1667, 0.1111], ["Si", 0.6667, 0.5, 0.1111], ["Si", 0.8333, 0.8333, 0.1111], ["Si", 0.6667, 1.0, 0.1111], ["Si", 0.8333, 0.3333, 0.1111], ["Si", 0.0, 0.6667, 0.1111], ["Si", 0.0, 0.1667, 0.1111], ["C", 0.1667, 0.6667, 0.125], ["C", 0.3333, 0.0, 0.125], ["C", 0.1667, 0.1667, 0.125], ["C", 0.3333, 0.5, 0.125], ["C", 0.5, 0.8333, 0.125], ["C", 0.5, 0.3333, 0.125], ["C", 0.6667, 0.6667, 0.125], ["C", 0.8333, 0.0, 0.125], ["C", 0.6667, 0.1667, 0.125], ["C", 0.8333, 0.5, 0.125], ["C", 0.0, 0.8333, 0.125], ["C", 0.0, 0.3333, 0.125], ["Si", 0.1667, 0.6667, 0.1666], ["Si", 0.3333, 0.0, 0.1666], ["Si", 0.1667, 0.1667, 0.1666], ["Si", 0.3333, 0.5, 0.1666], ["Si", 0.5, 0.8333, 0.1666], ["Si", 0.5, 0.3333, 0.1666], ["Si", 0.6667, 0.6667, 0.1666], ["Si", 0.8333, 0.0, 0.1666], ["Si", 0.6667, 0.1667, 0.1666], ["Si", 0.8333, 0.5, 0.1666], ["Si", 0.0, 0.8333, 0.1666], ["Si", 0.0, 0.3333, 0.1666], ["C", 1.0, 0.5, 0.1804], ["C", 0.1667, 0.8333, 0.1804], ["C", 0.0, 0.0, 0.1804], ["C", 0.1667, 0.3333, 0.1804], ["C", 0.3333, 0.6667, 0.1804], ["C", 0.3333, 0.1667, 0.1804], ["C", 0.5, 0.5, 0.1804], ["C", 0.6667, 0.8333, 0.1804], ["C", 0.5, 1.0, 0.1804], ["C", 0.6667, 0.3333, 0.1804], ["C", 0.8333, 0.6667, 0.1804], ["C", 0.8333, 0.1667, 0.1804], ["Si", 1.0, 0.5, 0.2222], ["Si", 0.1667, 0.8333, 0.2222], ["Si", 0.0, 0.0, 0.2222], ["Si", 0.1667, 0.3333, 0.2222], ["Si", 0.3333, 0.6667, 0.2222], ["Si", 0.3333, 0.1667, 0.2222], ["Si", 0.5, 0.5, 0.2222], ["Si", 0.6667, 0.8333, 0.2222], ["Si", 0.5, 1.0, 0.2222], ["Si", 0.6667, 0.3333, 0.2222], ["Si", 0.8333, 0.6667, 0.2222], ["Si", 0.8333, 0.1667, 0.2222], ["C", 0.1667, 0.6667, 0.2361], ["C", 0.3333, 0.0, 0.2361], ["C", 0.1667, 0.1667, 0.2361], ["C", 0.3333, 0.5, 0.2361], ["C", 0.5, 0.8333, 0.2361], ["C", 0.5, 0.3333, 0.2361], ["C", 0.6667, 0.6667, 0.2361], ["C", 0.8333, 0.0, 0.2361], ["C", 0.6667, 0.1667, 0.2361], ["C", 0.8333, 0.5, 0.2361], ["C", 0.0, 0.8333, 0.2361], ["C", 0.0, 0.3333, 0.2361], ["H", 0.1667, 0.6667, 0.2597], ["H", 0.3333, 0.0, 0.2597], ["H", 0.1667, 0.1667, 0.2597], ["H", 0.3333, 0.5, 0.2597], ["H", 0.5, 0.8333, 0.2597], ["H", 0.5, 0.3333, 0.2597], ["H", 0.6667, 0.6667, 0.2597], ["H", 0.8333, 0.0, 0.2597], ["H", 0.6667, 0.1667, 0.2597], ["H", 0.8333, 0.5, 0.2597], ["H", 0.0, 0.8333, 0.2597], ["H", 0.0, 0.3333, 0.2597], ["O", 0.7156, 0.0442, 0.801], ["Dy", 0.2833, 0.8606, 0.8071], ["Al", 0.7908, 0.5188, 0.6671], ["O", 0.1935, 0.4582, 0.8386], ["Dy", 0.8627, 0.7317, 0.7228], ["O", 0.7729, 0.8693, 0.7073], ["O", 0.3596, 0.1538, 0.9667], ["O", 0.2817, 0.1821, 0.7743], ["O", 0.1262, 0.4452, 0.7087], ["Dy", 0.3062, 0.0978, 0.8759], ["N", 0.1256, 0.0969, 0.9009], ["O", 0.9143, 0.5192, 0.7478], ["Dy", 0.2035, 0.285, 0.8065], ["O", 0.6334, 0.0178, 0.8617], ["O", 0.366, 0.1656, 0.6408], ["Dy", 0.9124, 0.9254, 0.9214], ["O", 0.6503, 0.3385, 0.9638], ["N", 0.8261, 0.2136, 0.739], ["Al", 0.999, 0.354, 0.946], ["O", 0.385, 0.7297, 0.8054], ["O", 0.0273, 0.1584, 0.6927], ["N", 0.3228, 0.2578, 0.8444], ["O", 0.9187, 0.2097, 0.8462], ["Al", 0.9814, 0.6373, 0.9446], ["Al", 0.7885, 0.3521, 0.7284], ["N", 0.6585, 0.5488, 0.6927], ["N", 0.5263, 0.9712, 0.7019], ["Dy", 0.4223, 0.6187, 0.7654], ["Al", 0.0883, 0.6949, 0.6621], ["Al", 0.4301, 0.8233, 0.6666], ["O", 0.0818, 0.6452, 0.7965], ["O", 0.6874, 0.7095, 0.9051], ["Al", 0.373, 0.6075, 0.8328], ["O", 0.1027, 0.9098, 0.8066], ["O", 0.4588, 0.2476, 0.9147], ["Dy", 0.2523, 0.2373, 0.9384], ["O", 0.0217, 0.0198, 0.9628], ["Al", 0.5282, 0.4115, 0.7176], ["O", 0.3382, 0.9156, 0.8545], ["Dy", 0.5445, 0.4072, 0.8254], ["O", 0.3366, 0.6866, 0.9619], ["Al", 0.1194, 0.0021, 0.773], ["O", 0.5039, 0.5084, 0.9611], ["O", 0.8404, 0.1846, 0.9644], ["Dy", 0.7903, 0.2014, 0.8888], ["Al", 0.0921, 0.5669, 0.7623], ["O", 0.5991, 0.8409, 0.7535], ["Dy", 0.5514, 0.172, 0.672], ["O", 0.1707, 0.8457, 0.6399], ["Al", 0.4617, 0.8704, 0.8721], ["Dy", 0.7852, 0.8862, 0.786], ["O", 0.6513, 0.802, 0.6435], ["Dy", 0.9015, 0.6999, 0.8239], ["O", 0.1257, 0.6996, 0.916], ["O", 0.1596, 0.3348, 0.6419], ["O", 0.4234, 0.5039, 0.807], ["O", 0.422, 0.8466, 0.9121], ["Al", 0.5976, 0.8493, 0.7136], ["O", 0.1138, 0.419, 0.7765], ["O", 0.1412, 0.3344, 0.9643], ["O", 0.5085, 0.0123, 0.9652], ["Dy", 0.628, 0.0655, 0.76], ["Al", 0.2818, 0.7892, 0.939], ["O", 0.094, 0.9027, 0.7404], ["Al", 0.768, 0.0289, 0.837], ["O", 0.2438, 0.7464, 0.6861], ["O", 0.6369, 0.148, 0.9227], ["O", 0.8253, 0.1561, 0.6428], ["O", 0.676, 0.3573, 0.6408], ["Al", 0.2744, 0.6162, 0.7056], ["N", 0.4625, 0.6865, 0.693], ["Dy", 0.4635, 0.6562, 0.9209], ["O", 0.7732, 0.4409, 0.8086], ["Al", 0.6829, 0.0326, 0.944], ["O", 0.331, 0.4327, 0.9098], ["N", 0.3942, 0.1945, 0.7086], ["N", 0.009, 0.3779, 0.9056], ["O", 0.6664, 0.8681, 0.9618], ["Dy", 0.6456, 0.4885, 0.9252], ["Al", 0.6616, 0.7257, 0.8641], ["Dy", 0.8515, 0.9847, 0.6657], ["O", 0.9582, 0.6685, 0.6888], ["O", 0.4964, 0.9818, 0.6416], ["Al", 0.5169, 0.175, 0.9448], ["O", 0.6814, 0.5756, 0.8529], ["Al", 0.4209, 0.1992, 0.7505], ["O", 0.797, 0.0342, 0.9145], ["Dy", 0.2263, 0.2057, 0.6687], ["O", 0.341, 0.6838, 0.6398], ["N", 0.6207, 0.3447, 0.7496], ["Dy", 0.0356, 0.2409, 0.7381], ["Dy", 0.1578, 0.3162, 0.878], ["O", 0.7789, 0.3601, 0.6901], ["O", 0.8196, 0.6596, 0.6404], ["O", 0.4814, 0.4927, 0.6413], ["Dy", 0.294, 0.9187, 0.72], ["O", 0.2587, 0.6832, 0.7429], ["N", 0.7902, 0.8652, 0.8373], ["Dy", 0.982, 0.4295, 0.8215], ["O", 0.8515, 0.6789, 0.9616], ["O", 0.0363, 0.0179, 0.6414], ["Al", 0.5679, 0.6259, 0.6685], ["O", 0.0029, 0.0769, 0.7757], ["Dy", 0.9819, 0.3449, 0.6703], ["Al", 0.7646, 0.4989, 0.7721], ["O", 0.3968, 0.0211, 0.7639], ["N", 0.9994, 0.5025, 0.9647], ["O", 0.9851, 0.5709, 0.8561], ["N", 0.7867, 0.6792, 0.7762], ["O", 0.415, 0.4485, 0.7398], ["N", 0.4732, 0.7012, 0.8664], ["Al", 0.0077, 0.546, 0.8934], ["O", 0.1691, 0.8239, 0.9639], ["O", 0.8588, 0.5399, 0.9136], ["N", 0.9954, 0.521, 0.6435]]}, "structure_after_r2scan": {"lattice_angstrom": [[9.228, 5.328, 0.0], [-9.228, 5.328, 0.0], [0.0, 0.0, 45.334]], "sites_fractional": [["Si", 0.997, 0.5022, 0.6056], ["Si", 0.165, 0.832, 0.6041], ["Si", 0.0073, 0.9992, 0.6048], ["Si", 0.1645, 0.3328, 0.6052], ["Si", 0.3303, 0.6648, 0.604], ["Si", 0.3408, 0.1636, 0.6044], ["Si", 0.4929, 0.4937, 0.6047], ["Si", 0.6583, 0.8197, 0.6056], ["Si", 0.4958, 0.9909, 0.6046], ["Si", 0.6674, 0.3365, 0.6043], ["Si", 0.8278, 0.6616, 0.6048], ["Si", 0.8283, 0.1612, 0.6057], ["C", 0.1645, 0.665, 0.5903], ["C", 0.3331, 0.9958, 0.5903], ["C", 0.1712, 0.1673, 0.5915], ["C", 0.329, 0.4973, 0.5906], ["C", 0.5001, 0.8297, 0.5904], ["C", 0.5, 0.3321, 0.5903], ["C", 0.6615, 0.6603, 0.5906], ["C", 0.8315, 0.9937, 0.5934], ["C", 0.663, 0.1634, 0.5921], ["C", 0.8322, 0.4992, 0.59], ["C", 0.997, 0.8302, 0.5909], ["C", 0.9955, 0.3302, 0.5921], ["Si", 0.1659, 0.6661, 0.5491], ["Si", 0.3334, 0.9991, 0.5489], ["Si", 0.168, 0.1671, 0.5494], ["Si", 0.3323, 0.4993, 0.5491], ["Si", 0.5002, 0.8327, 0.549], ["Si", 0.5001, 0.3334, 0.549], ["Si", 0.6655, 0.6655, 0.5491], ["Si", 0.8327, 0.9983, 0.5499], ["Si", 0.666, 0.1662, 0.5496], ["Si", 0.8333, 0.5001, 0.5489], ["Si", 0.9992, 0.8324, 0.5492], ["Si", 0.9991, 0.3331, 0.5497], ["C", 0.1667, 0.5, 0.5352], ["C", 0.3333, 0.8333, 0.5352], ["C", 0.1667, 1.0, 0.5352], ["C", 0.3333, 0.3333, 0.5352], ["C", 0.5, 0.6667, 0.5352], ["C", 0.5, 0.1667, 0.5352], ["C", 0.6667, 0.5, 0.5352], ["C", 0.8333, 0.8333, 0.5352], ["C", 0.6667, 1.0, 0.5352], ["C", 0.8333, 0.3333, 0.5352], ["C", 0.0, 0.6667, 0.5352], ["C", 0.0, 0.1667, 0.5352], ["Si", 0.1667, 0.5, 0.4934], ["Si", 0.3333, 0.8333, 0.4934], ["Si", 0.1667, 1.0, 0.4934], ["Si", 0.3333, 0.3333, 0.4934], ["Si", 0.5, 0.6667, 0.4934], ["Si", 0.5, 0.1667, 0.4934], ["Si", 0.6667, 0.5, 0.4934], ["Si", 0.8333, 0.8333, 0.4934], ["Si", 0.6667, 1.0, 0.4934], ["Si", 0.8333, 0.3333, 0.4934], ["Si", 0.0, 0.6667, 0.4934], ["Si", 0.0, 0.1667, 0.4934], ["C", 0.1667, 0.6667, 0.4795], ["C", 0.3333, 0.0, 0.4795], ["C", 0.1667, 0.1667, 0.4795], ["C", 0.3333, 0.5, 0.4795], ["C", 0.5, 0.8333, 0.4795], ["C", 0.5, 0.3333, 0.4795], ["C", 0.6667, 0.6667, 0.4795], ["C", 0.8333, 0.0, 0.4795], ["C", 0.6667, 0.1667, 0.4795], ["C", 0.8333, 0.5, 0.4795], ["C", 0.0, 0.8333, 0.4795], ["C", 0.0, 0.3333, 0.4795], ["Si", 0.1667, 0.6667, 0.4379], ["Si", 0.3333, 0.0, 0.4379], ["Si", 0.1667, 0.1667, 0.4379], ["Si", 0.3333, 0.5, 0.4379], ["Si", 0.5, 0.8333, 0.4379], ["Si", 0.5, 0.3333, 0.4379], ["Si", 0.6667, 0.6667, 0.4379], ["Si", 0.8333, 0.0, 0.4379], ["Si", 0.6667, 0.1667, 0.4379], ["Si", 0.8333, 0.5, 0.4379], ["Si", 0.0, 0.8333, 0.4379], ["Si", 0.0, 0.3333, 0.4379], ["C", 1.0, 0.5, 0.4241], ["C", 0.1667, 0.8333, 0.4241], ["C", 0.0, 0.0, 0.4241], ["C", 0.1667, 0.3333, 0.4241], ["C", 0.3333, 0.6667, 0.4241], ["C", 0.3333, 0.1667, 0.4241], ["C", 0.5, 0.5, 0.4241], ["C", 0.6667, 0.8333, 0.4241], ["C", 0.5, 1.0, 0.4241], ["C", 0.6667, 0.3333, 0.4241], ["C", 0.8333, 0.6667, 0.4241], ["C", 0.8333, 0.1667, 0.4241], ["Si", 1.0, 0.5, 0.3823], ["Si", 0.1667, 0.8333, 0.3823], ["Si", 0.0, 0.0, 0.3823], ["Si", 0.1667, 0.3333, 0.3823], ["Si", 0.3333, 0.6667, 0.3823], ["Si", 0.3333, 0.1667, 0.3823], ["Si", 0.5, 0.5, 0.3823], ["Si", 0.6667, 0.8333, 0.3823], ["Si", 0.5, 1.0, 0.3823], ["Si", 0.6667, 0.3333, 0.3823], ["Si", 0.8333, 0.6667, 0.3823], ["Si", 0.8333, 0.1667, 0.3823], ["C", 0.1667, 0.6667, 0.3684], ["C", 0.3333, 0.0, 0.3684], ["C", 0.1667, 0.1667, 0.3684], ["C", 0.3333, 0.5, 0.3684], ["C", 0.5, 0.8333, 0.3684], ["C", 0.5, 0.3333, 0.3684], ["C", 0.6667, 0.6667, 0.3684], ["C", 0.8333, 0.0, 0.3684], ["C", 0.6667, 0.1667, 0.3684], ["C", 0.8333, 0.5, 0.3684], ["C", 0.0, 0.8333, 0.3684], ["C", 0.0, 0.3333, 0.3684], ["H", 0.1667, 0.6667, 0.3448], ["H", 0.3333, 0.0, 0.3448], ["H", 0.1667, 0.1667, 0.3448], ["H", 0.3333, 0.5, 0.3448], ["H", 0.5, 0.8333, 0.3448], ["H", 0.5, 0.3333, 0.3448], ["H", 0.6667, 0.6667, 0.3448], ["H", 0.8333, 0.0, 0.3448], ["H", 0.6667, 0.1667, 0.3448], ["H", 0.8333, 0.5, 0.3448], ["H", 0.0, 0.8333, 0.3448], ["H", 0.0, 0.3333, 0.3448], ["Si", 0.9994, 0.5015, 0.0007], ["Si", 0.171, 0.8353, 0.9998], ["Si", 0.0039, 0.0038, 0.9987], ["Si", 0.1641, 0.336, 0.0002], ["Si", 0.3309, 0.6685, 0.9987], ["Si", 0.3405, 0.1654, 0.0022], ["Si", 0.5017, 0.5032, 0.9974], ["Si", 0.6666, 0.8387, 0.9983], ["Si", 0.5019, 0.0011, 0.0021], ["Si", 0.6655, 0.3372, 0.9991], ["Si", 0.837, 0.6717, 0.9983], ["Si", 0.836, 0.1716, 0.0012], ["C", 0.1674, 0.6682, 0.0141], ["C", 0.3352, 0.9986, 0.0154], ["C", 0.171, 0.1701, 0.0128], ["C", 0.3344, 0.5027, 0.012], ["C", 0.4996, 0.8327, 0.0136], ["C", 0.5016, 0.3383, 0.0139], ["C", 0.6687, 0.6712, 0.0114], ["C", 0.8353, 0.0025, 0.013], ["C", 0.6685, 0.1711, 0.014], ["C", 0.8319, 0.5035, 0.0133], ["C", 0.0029, 0.8366, 0.0127], ["C", 0.0005, 0.3354, 0.015], ["Si", 0.1671, 0.6671, 0.0555], ["Si", 0.3333, 0.999, 0.0563], ["Si", 0.1674, 0.1673, 0.0552], ["Si", 0.3336, 0.5005, 0.0548], ["Si", 0.4996, 0.8326, 0.0554], ["Si", 0.5007, 0.335, 0.0554], ["Si", 0.6671, 0.6674, 0.0545], ["Si", 0.8335, 0.9999, 0.0551], ["Si", 0.6672, 0.168, 0.0557], ["Si", 0.8325, 0.5006, 0.0551], ["Si", 0.0003, 0.8335, 0.0549], ["Si", 0.0, 0.3336, 0.056], ["C", 0.1667, 0.5, 0.0693], ["C", 0.3333, 0.8333, 0.0693], ["C", 0.1667, 1.0, 0.0693], ["C", 0.3333, 0.3333, 0.0693], ["C", 0.5, 0.6667, 0.0693], ["C", 0.5, 0.1667, 0.0693], ["C", 0.6667, 0.5, 0.0693], ["C", 0.8333, 0.8333, 0.0693], ["C", 0.6667, 1.0, 0.0693], ["C", 0.8333, 0.3333, 0.0693], ["C", 0.0, 0.6667, 0.0693], ["C", 0.0, 0.1667, 0.0693], ["Si", 0.1667, 0.5, 0.1111], ["Si", 0.3333, 0.8333, 0.1111], ["Si", 0.1667, 1.0, 0.1111], ["Si", 0.3333, 0.3333, 0.1111], ["Si", 0.5, 0.6667, 0.1111], ["Si", 0.5, 0.1667, 0.1111], ["Si", 0.6667, 0.5, 0.1111], ["Si", 0.8333, 0.8333, 0.1111], ["Si", 0.6667, 1.0, 0.1111], ["Si", 0.8333, 0.3333, 0.1111], ["Si", 0.0, 0.6667, 0.1111], ["Si", 0.0, 0.1667, 0.1111], ["C", 0.1667, 0.6667, 0.125], ["C", 0.3333, 0.0, 0.125], ["C", 0.1667, 0.1667, 0.125], ["C", 0.3333, 0.5, 0.125], ["C", 0.5, 0.8333, 0.125], ["C", 0.5, 0.3333, 0.125], ["C", 0.6667, 0.6667, 0.125], ["C", 0.8333, 0.0, 0.125], ["C", 0.6667, 0.1667, 0.125], ["C", 0.8333, 0.5, 0.125], ["C", 0.0, 0.8333, 0.125], ["C", 0.0, 0.3333, 0.125], ["Si", 0.1667, 0.6667, 0.1666], ["Si", 0.3333, 0.0, 0.1666], ["Si", 0.1667, 0.1667, 0.1666], ["Si", 0.3333, 0.5, 0.1666], ["Si", 0.5, 0.8333, 0.1666], ["Si", 0.5, 0.3333, 0.1666], ["Si", 0.6667, 0.6667, 0.1666], ["Si", 0.8333, 0.0, 0.1666], ["Si", 0.6667, 0.1667, 0.1666], ["Si", 0.8333, 0.5, 0.1666], ["Si", 0.0, 0.8333, 0.1666], ["Si", 0.0, 0.3333, 0.1666], ["C", 1.0, 0.5, 0.1804], ["C", 0.1667, 0.8333, 0.1804], ["C", 0.0, 0.0, 0.1804], ["C", 0.1667, 0.3333, 0.1804], ["C", 0.3333, 0.6667, 0.1804], ["C", 0.3333, 0.1667, 0.1804], ["C", 0.5, 0.5, 0.1804], ["C", 0.6667, 0.8333, 0.1804], ["C", 0.5, 1.0, 0.1804], ["C", 0.6667, 0.3333, 0.1804], ["C", 0.8333, 0.6667, 0.1804], ["C", 0.8333, 0.1667, 0.1804], ["Si", 1.0, 0.5, 0.2222], ["Si", 0.1667, 0.8333, 0.2222], ["Si", 0.0, 0.0, 0.2222], ["Si", 0.1667, 0.3333, 0.2222], ["Si", 0.3333, 0.6667, 0.2222], ["Si", 0.3333, 0.1667, 0.2222], ["Si", 0.5, 0.5, 0.2222], ["Si", 0.6667, 0.8333, 0.2222], ["Si", 0.5, 1.0, 0.2222], ["Si", 0.6667, 0.3333, 0.2222], ["Si", 0.8333, 0.6667, 0.2222], ["Si", 0.8333, 0.1667, 0.2222], ["C", 0.1667, 0.6667, 0.2361], ["C", 0.3333, 0.0, 0.2361], ["C", 0.1667, 0.1667, 0.2361], ["C", 0.3333, 0.5, 0.2361], ["C", 0.5, 0.8333, 0.2361], ["C", 0.5, 0.3333, 0.2361], ["C", 0.6667, 0.6667, 0.2361], ["C", 0.8333, 0.0, 0.2361], ["C", 0.6667, 0.1667, 0.2361], ["C", 0.8333, 0.5, 0.2361], ["C", 0.0, 0.8333, 0.2361], ["C", 0.0, 0.3333, 0.2361], ["H", 0.1667, 0.6667, 0.2597], ["H", 0.3333, 0.0, 0.2597], ["H", 0.1667, 0.1667, 0.2597], ["H", 0.3333, 0.5, 0.2597], ["H", 0.5, 0.8333, 0.2597], ["H", 0.5, 0.3333, 0.2597], ["H", 0.6667, 0.6667, 0.2597], ["H", 0.8333, 0.0, 0.2597], ["H", 0.6667, 0.1667, 0.2597], ["H", 0.8333, 0.5, 0.2597], ["H", 0.0, 0.8333, 0.2597], ["H", 0.0, 0.3333, 0.2597], ["O", 0.6913, 0.0119, 0.8], ["Dy", 0.27, 0.8386, 0.8061], ["Al", 0.7899, 0.5078, 0.6662], ["O", 0.1784, 0.4326, 0.8382], ["Dy", 0.8534, 0.7122, 0.7229], ["O", 0.7643, 0.8477, 0.7063], ["O", 0.3593, 0.1489, 0.9667], ["O", 0.2737, 0.1635, 0.7752], ["O", 0.1224, 0.4305, 0.7084], ["Dy", 0.2902, 0.0716, 0.8764], ["N", 0.111, 0.0786, 0.9004], ["O", 0.9048, 0.4982, 0.7477], ["Dy", 0.1844, 0.2576, 0.8073], ["O", 0.6172, 0.9925, 0.8621], ["O", 0.3628, 0.161, 0.6405], ["Dy", 0.8994, 0.902, 0.9229], ["O", 0.644, 0.3294, 0.9627], ["N", 0.8185, 0.1928, 0.7389], ["Al", 0.9959, 0.3442, 0.9459], ["O", 0.3666, 0.7028, 0.8047], ["O", 0.0192, 0.1465, 0.6924], ["N", 0.3095, 0.2351, 0.8452], ["O", 0.8977, 0.1839, 0.8438], ["Al", 0.9411, 0.5986, 0.9426], ["Al", 0.7812, 0.3313, 0.7281], ["N", 0.6511, 0.5287, 0.6921], ["N", 0.5227, 0.9533, 0.7019], ["Dy", 0.4032, 0.5914, 0.765], ["Al", 0.086, 0.6869, 0.6619], ["Al", 0.4303, 0.8132, 0.6663], ["O", 0.0679, 0.6223, 0.7963], ["O", 0.6753, 0.6924, 0.9046], ["Al", 0.3574, 0.5838, 0.8322], ["O", 0.0868, 0.8857, 0.8057], ["O", 0.4401, 0.2161, 0.9138], ["Dy", 0.2339, 0.2098, 0.9392], ["O", 0.0164, 0.0143, 0.9627], ["Al", 0.5218, 0.392, 0.7172], ["O", 0.3222, 0.892, 0.8532], ["Dy", 0.529, 0.3836, 0.8246], ["O", 0.3274, 0.6751, 0.9617], ["Al", 0.1104, 0.9841, 0.7729], ["O", 0.5043, 0.5063, 0.9609], ["O", 0.8384, 0.1777, 0.9642], ["Dy", 0.7878, 0.1773, 0.8882], ["Al", 0.0832, 0.5485, 0.7621], ["O", 0.5874, 0.8132, 0.7529], ["Dy", 0.5477, 0.1629, 0.6713], ["O", 0.1647, 0.8382, 0.6399], ["Al", 0.4425, 0.8451, 0.8717], ["Dy", 0.7749, 0.8648, 0.7854], ["O", 0.6441, 0.7956, 0.6432], ["Dy", 0.8863, 0.6764, 0.8232], ["O", 0.092, 0.6807, 0.916], ["O", 0.1563, 0.3283, 0.6417], ["O", 0.4072, 0.4783, 0.8068], ["O", 0.3922, 0.8187, 0.9111], ["Al", 0.5892, 0.8261, 0.7133], ["O", 0.1111, 0.4033, 0.7755], ["O", 0.1406, 0.3285, 0.9637], ["O", 0.5151, 0.0104, 0.9656], ["Dy", 0.614, 0.0392, 0.7581], ["Al", 0.253, 0.7609, 0.9383], ["O", 0.0842, 0.8868, 0.7399], ["Al", 0.746, 0.0017, 0.836], ["O", 0.2403, 0.7355, 0.6857], ["O", 0.6325, 0.1341, 0.9216], ["O", 0.8209, 0.1495, 0.6427], ["O", 0.6729, 0.3486, 0.6405], ["Al", 0.2672, 0.6041, 0.7053], ["N", 0.4539, 0.6677, 0.6923], ["Dy", 0.4586, 0.6477, 0.9228], ["O", 0.7579, 0.417, 0.8083], ["Al", 0.6813, 0.0256, 0.9447], ["O", 0.3447, 0.4181, 0.9107], ["N", 0.3857, 0.1726, 0.7082], ["N", 0.0073, 0.3648, 0.9051], ["O", 0.6628, 0.8588, 0.9618], ["Dy", 0.6083, 0.4576, 0.9219], ["Al", 0.6452, 0.7029, 0.8638], ["Dy", 0.8433, 0.9759, 0.6658], ["O", 0.9548, 0.6576, 0.6887], ["O", 0.4918, 0.9744, 0.6415], ["Al", 0.5126, 0.1599, 0.9445], ["O", 0.661, 0.5497, 0.8531], ["Al", 0.4113, 0.1821, 0.7506], ["O", 0.7892, 0.015, 0.9152], ["Dy", 0.2188, 0.1956, 0.6682], ["O", 0.3365, 0.6782, 0.6393], ["N", 0.6128, 0.3235, 0.7484], ["Dy", 0.0296, 0.2249, 0.7378], ["Dy", 0.169, 0.3104, 0.8789], ["O", 0.7769, 0.3462, 0.6898], ["O", 0.8122, 0.6509, 0.6405], ["O", 0.4781, 0.4854, 0.6405], ["Dy", 0.2868, 0.9095, 0.7188], ["O", 0.2487, 0.6668, 0.7426], ["N", 0.7723, 0.8388, 0.8361], ["Dy", 0.9658, 0.4049, 0.8211], ["O", 0.849, 0.6757, 0.961], ["O", 0.0295, 0.0122, 0.6413], ["Al", 0.5649, 0.6124, 0.6683], ["O", 0.9942, 0.059, 0.7758], ["Dy", 0.9791, 0.337, 0.6697], ["Al", 0.7528, 0.4756, 0.7718], ["O", 0.3865, 0.0028, 0.7633], ["N", 0.9941, 0.4933, 0.9639], ["O", 0.9661, 0.5452, 0.8554], ["N", 0.7755, 0.6561, 0.7759], ["O", 0.4065, 0.4244, 0.7395], ["N", 0.4554, 0.6764, 0.8661], ["Al", 0.9869, 0.5229, 0.8927], ["O", 0.1828, 0.834, 0.9638], ["O", 0.8266, 0.5006, 0.912], ["N", 0.9883, 0.5136, 0.6433]]}, "definitions": "The barrier for holes is the channel's valence edge less the insulator's, and that for electrons is the insulator's conduction edge less the channel's. By our own rule, the glass's valence edge passes over one filled level for every 20 anions, which in oxides usually puts it 0.2 to 0.7 eV under the highest, and with nitrogen can put it further. Its conduction edge passes over up to as many empty levels that are spread over fewer than ten atoms.", "run_times": ["r²SCAN and HSE06 on the channel's crystal in our DFT code (8 atoms): 8 s on 16 vCPUs (Intel Xeon).", "melt, quench and vibrations of the glass with PET-MAD, 6 runs (109 atoms): 1,668 to 1,944 s each on 4 vCPUs (AMD EPYC).", "r²SCAN relaxation of the glass in our DFT code, 6 runs (109 atoms): 128 to 731 s each on 16 vCPUs (AMD EPYC, Intel Xeon).", "levels of the glass in our DFT code, once with HSE06 and twice with dielectric-dependent PBE0, 6 runs (109 atoms): 187 to 543 s each on 16 vCPUs (AMD EPYC, Intel Xeon).", "melt and quench of the insulator on the channel with PET-MAD, 10 runs (283 atoms): 1,103 to 1,355 s each on 16 vCPUs (AMD EPYC).", "r²SCAN relaxation of the stack in our DFT code, 10 runs (379 atoms): 196 to 485 s each on 16 vCPUs (AMD EPYC, Intel Xeon)."]}